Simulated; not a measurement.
{"formula": "GeSb4Te6S", "space_group": "P-3m1", "property": "surface energy and band edges", "of": {"face": "(0 0 0 1)", "terminations": ["Te, with Sb at 1.72 Å and Te at 3.75 Å beneath it as cut", "Te, with Sb at 1.72 Å and S at 3.35 Å beneath it as cut"]}, "method": {"name": "r²SCAN+rVV10 on a slab, with HSE06 for the band edges that are marked so", "program": "dft", "known_error": "In our tests on ten faces, ionisation energies were on average 0.4 eV off in HSE06 and 0.8 in r²SCAN, and up to 1.1 and 1.7 too low (MgO), and seven faces' affinities 0.3 and 0.4 eV off on average, and up to 0.9 and 1.2; the surface energy is untested."}, "notes": ["Layers, chains or molecules can stay where the learned potential left them, with forces under the limit, so the outer atoms' moves are unsure.", "The cut breaks no bond between nearest neighbours.", "The slab's two sides differ, so its energy and stress are their means, and any pair of numbers is in the order of the terminations.", "The slab is bare and stoichiometric. A learned potential (PET-OMat) chose its cut and starting positions, from which r²SCAN+rVV10 relaxed it, with its middle held. A reconstruction may have been missed.", "The remaining notes are on the crystal's structure and ground state.", "Without spin–orbit coupling, a narrow gap in r²SCAN+rVV10 of a compound of Sb, Te, Hg or Tl can be too wide as well as too narrow.", "With spin–orbit coupling a gap in r²SCAN+rVV10 is usually too narrow, so it needn't be nearer the real one than the gap without."], "caution": "Some of these results are doubtful; see the notes after them.", "structure": {"cell": {"a": 4.217, "c": 23.745}, "sites": [["Ge", "1a", 0, 0, 0], ["Sb", "2d", "1/3", "2/3", 0.1566], ["Sb", "2d", "1/3", "2/3", 0.4313], ["Te", "2c", 0, 0, 0.229], ["Te", "2d", "1/3", "2/3", 0.6412], ["Te", "2d", "1/3", "2/3", 0.9288], ["S", "1b", 0, 0, 0.5]], "relaxed_in": "r²SCAN+rVV10", "starting_structure": "a calculated one, made by putting other elements into a structure from the Materials Project or the Crystallography Open Database and relaxing it with the learned potential PET-OMat", "slab": {"atoms": 24, "thickness_A": 47.5, "surface_cell": {"a": 4.22, "b": 4.22, "gamma": 120.0}}}, "values": {"mean_surface_energy_J_per_m2": 0.16, "cleavage_energy_meV_per_A2": 20.3, "ionisation_energy_eV": [4.57, 4.63], "electron_affinity_eV": [4.27, 4.34], "ionisation_energy_hse06_eV": [4.66, 4.7], "electron_affinity_hse06_eV": [4.18, 4.23], "mean_tensile_surface_stress_averaged_over_directions_N_per_m": 0.1, "outer_atoms_move_out_from_slab_middle_A": [{"Te": -0.01}, {"Te": 0.01}]}, "ground_state": {"method": "r²SCAN+rVV10", "program": "dft", "energy_above_hull_meV_per_atom": 18, "magnetic_order": "none"}, "notes_on_the_results": {"notes": ["The values leave out spin–orbit coupling, which takes the crystal's gap from 0.29 to 0.00 eV, and can move both band edges. If it inverts the bands, the real face may have states that cross the gap."]}, "run_times": {"this_property": ["The learned potential PET-OMat, first guess at the structure, which DFT may not use (12 atoms): 9 s on 4 vCPUs (Intel Xeon).", "The learned potential PET-OMat, screening and relaxations of candidate slabs (at most 128 atoms, 14 faces): 6.7 min on 16 vCPUs (AMD EPYC).", "r²SCAN+rVV10 single point, 2 runs (24 atoms, 49 k-points, cell with vacuum): 16 to 18 s each on 16 vCPUs.", "r²SCAN+rVV10 single point, 3 runs (12 atoms): from 9 s (16 k-points, cell with vacuum) to 14 s (49 k-points, cell with vacuum) on 4 vCPUs (AMD EPYC), summing to 36 s.", "r²SCAN+rVV10 relaxation in a fixed cell, 2 runs (36 k-points, cell with vacuum): 11 s (12 atoms, 4 steps) and 52 s (24 atoms, 6 steps) on 16 vCPUs (Intel Xeon).", "r²SCAN+rVV10 single point with band energies (24 atoms, 49 k-points, bands at 16 k-points, cell with vacuum): 31 s on 16 vCPUs (Intel Xeon).", "r²SCAN+rVV10 single point with band energies (12 atoms, 98 k-points, bands at 1 k-point): 13 s on 4 vCPUs (AMD EPYC).", "HSE06 single point with band energies, 4 runs (12 atoms, 98 k-points): from 66 s (bands at 5 k-points) to 1.7 min (bands at 9 k-points) on 16 vCPUs, summing to 5.5 min.", "HSE06 single point (12 atoms, 16 k-points, cell with vacuum): 23 s on 16 vCPUs (AMD EPYC).", "Together these used 4.0 vCPU-hours."]}}